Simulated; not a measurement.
{"formula": "GdO(NO3)", "space_group": "Aem2", "property": "altermagnetism and spin splitting", "method": {"name": "r²SCAN+rVV10", "program": "dft", "known_error": "Its classing of a given order agreed with a second analysis for all 137 antiferromagnets in our tests, and r²SCAN overstated the largest splitting by 40% in the one metal that we set against photoemission (Yang et al., arXiv:2405.12575)."}, "notes": ["These values belong to the calculated collinear order, which may well not be the real one, and another order would have others.", "The remaining notes are on the crystal's structure and ground state.", "The gap in r²SCAN+rVV10 is typically 20 to 30% too narrow, by our tests.", "r²SCAN+rVV10 can choose the wrong magnetic order, or give one to a crystal that really has none."], "caution": "The crystal's structure or ground state is in some doubt; see the notes after the results.", "values": {"is_altermagnet": true, "largest_spin_moment_within_a_sphere_μB": 6.84, "wave_type": "d", "mean_splitting_in_the_top_1_eV_of_filled_states_eV": 0.008, "mean_splitting_in_the_bottom_1_eV_of_empty_states_eV": 0.004, "largest_splitting_in_those_filled_states_eV": 0.06, "is_clearly_below_other_sorts_of_order": false, "best_other_order_less_best_altermagnet_meV_per_magnetic_atom": null}, "structure": {"cell": {"a": 9.474, "b": 5.526, "c": 5.626}, "sites": [["Gd", "4c", 0.1225, 0.25, 0], ["N", "4c", 0.3508, 0.25, 0.3798], ["O", "4a", 0, 0, 0.2404], ["O", "4c", 0.4552, 0.25, 0.4978], ["O", "8d", 0.2895, 0.0548, 0.309]], "relaxed_in": "r²SCAN+rVV10", "starting_structure": "a calculated one, made by putting other elements into a structure from the Materials Project or the Crystallography Open Database and relaxing it with the learned potential PET-OMat"}, "ground_state": {"method": "r²SCAN+rVV10", "program": "dft", "energy_above_hull_meV_per_atom": 0, "magnetic_order": "antiferromagnetic"}, "notes_on_the_results": {"notes": ["In the calculated order, spins are opposed in all of the Gd–Gd pairs at 3.61 Å and in all at 3.65 Å. The real crystal's pattern can be another.", "It is an altermagnet, of d-wave type. No translation or inversion takes one spin's atoms to the other's, but a twofold rotation does. So the two spins' bands are split, with a sign that changes across two surfaces through Γ. Of the orders that were searched, the best that isn't an altermagnet came out no higher than it. That compares the best order of each sort on the structure and k-points of the search's rougher runs, and so leaves out what each gains by relaxing. The two oppose about the same shares of the near pairs of spins, so a list of orders by those shares may show them as one. An order that alternates from cell to cell is no altermagnet. For each of the 5 distinct ways to double the cell, the one that is most like this order was also run, with no atom moved from this order's own relaxed structure. The lowest of those, which alternates across the (100) planes, lies within 0.5 meV per Gd of it, which is too close to rank.", "The splittings leave out spin–orbit coupling, and are between each band and the same band of the other spin at its k-point. A mean splitting is over a mesh of 1,009 k-points that is skewed to keep off the planes where symmetry allows no splitting. The largest splitting found in the top 1 eV of the filled states is 0.060 eV, between −0.25 and −0.19 eV from the valence top, at a point near k = (0.27, 0.02, 0.78). Bands are paired in order of energy, which understates a splitting where they cross. Here k is in the reciprocal axes of the conventional cell.", "The remaining notes are on the crystal's structure and ground state.", "The crystal's relaxation moved far from the starting structure."]}, "run_times": {"this_property": ["r²SCAN+rVV10 single point with band energies (12 atoms, 256 k-points, bands at 504 k-points, spin-polarised): 49 s on 16 vCPUs (Intel Xeon).", "r²SCAN+rVV10 single point, 6 runs (spin-polarised): from 12 s to 24 s (both of those: 24 atoms, 64 k-points) on 16 vCPUs, summing to 1.9 min.", "Together these used 44 vCPU-minutes."]}}